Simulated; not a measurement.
{"formula": "Li2O", "space_group": "Fm-3m", "property": "an insulator's gap by GW with its levels iterated, and r²SCAN's screening held", "method": {"name": "evGW₀, starting from the crystal as relaxed in r²SCAN", "program": "VASP 6.6.1; our DFT code", "as_run": ["evGW₀, by VASP on top of our DFT code's G₀W₀, on the structure that r²SCAN relaxed in our DFT code, without spin–orbit coupling or phonons. The levels in G are iterated, while the orbitals and the screening stay r²SCAN's."], "by_quantity": ["band gap, least direct gap: evGW₀"], "in_general": "The quasiparticle levels are put back into the Green's function until they reproduce themselves, while the orbitals and the screening stay r²SCAN's. That suits s and p semiconductors, and fails where r²SCAN's bands are poor. Spin–orbit coupling and phonons are left out. On nine simple solids it missed measured gaps, with phonons' effect removed, by 0.1 eV on average and 0.4 at worst. Our DFT code calculates the first step and VASP the further cycles. Our own scripts extrapolate the first step in plane waves and k-points, add the cycles' change, and interpolate onto denser bands."}, "notes": ["evGW₀, by VASP on top of our DFT code's G₀W₀, on the structure that r²SCAN relaxed in our DFT code, without spin–orbit coupling or phonons. The levels in G are iterated, while the orbitals and the screening stay r²SCAN's.", "Convergence: the first step is our DFT code's, extrapolated in its k-mesh and basis. What the cycles add to it is VASP's, on 128 k-points with the screening cut off at 100 eV. The numerical error is about ±0.09 eV, its largest part from the first step's extrapolations."], "structure": {"cell": {"a": 4.573}, "sites": [["Li", "8c", 0.25, 0.25, 0.25], ["O", "4a", 0, 0, 0]], "relaxed_in": "r²SCAN", "starting_structure": "a measured one from the Crystallography Open Database"}, "values": {"band_gap_by_evGW₀_in_eV": 8.56, "least_direct_gap_by_evGW₀_in_eV": 9.1}, "notes_on_the_results": {"notes": ["Band gap by evGW₀: 8.56 eV, indirect, from Γ to X. The least direct gap is 9.10 eV, at Γ.", "Between the two edge states r²SCAN gives a gap of 5.77 eV, one step of GW from it gives 8.20 and evGW₀ gives 8.56.", "One step keeps only the share Z of the correction, 0.79 at the top and 0.86 at the bottom, and iterating the levels restores part of the rest."], "on_the_method": {"caveats": ["The numerical error is about ±0.09 eV, its largest part from the first step's extrapolations."], "uncertainty_of_the_calculation": {"band gap": "0.09 eV"}}}, "run_times": {"this_calculation": ["Our DFT code, G₀W₀@r²SCAN quasiparticle energies with their ground state, 6 runs (3 atoms): from 3 s (16 k-points, 60 bands, 100 eV screening cutoff) to 89 s (8×8×8 k-mesh, 60 bands, 100 eV screening cutoff) on 4 vCPUs (Intel Xeon), summing to 3.1 min.", "Our DFT code, r²SCAN single point with band energies (3 atoms, 7×7×7 k-mesh, bands at 25 k-points): 2 s on 4 vCPUs (Intel Xeon)."]}}